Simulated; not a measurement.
{"formula": "Hf6Ru5Rh", "space_group": "Immm", "property": "electric field gradients and quadrupole couplings", "method": {"name": "r²SCAN", "program": "dft", "known_error": "In our tests on 74 crystals, 83 quadrupole couplings of various elements lay typically 10% from the measured ones, and within 25% four times in five, though small ones can be far off."}, "notes": ["The gradients are for atoms at rest. Vzz is the tensor's principal value of largest size. A coupling is the size of eQVzz/h, for the isotope's tabulated quadrupole moment Q (Stone, IAEA, INDC(NDS)-0833, 2021). A site's number counts its element's sites in the structure's order.", "Spin–orbit coupling is left out, which can move the gradients at and beside Hf. In our tests it moved some heavy elements' by next to nothing, and Bi's in Bi₂Se₃ by over half."], "caution": "Some of these results are doubtful; see the notes after them.", "structure": {"cell": {"a": 4.565, "b": 6.49, "c": 13.689}, "sites": [["Hf", "4g", 0, 0.2477, 0], ["Hf", "8l", 0, 0.2511, 0.3328], ["Ru", "2b", 0, 0.5, 0.5], ["Ru", "4i", 0, 0, 0.1665], ["Ru", "4j", 0.5, 0, 0.3336], ["Rh", "2c", 0.5, 0.5, 0]], "relaxed_in": "r²SCAN", "starting_structure": "a calculated one from the Alexandria database"}, "values": {"sites": {"Hf1": {"Vzz_1e21_V_per_m2": 2.25, "asymmetry": 0.11, "Vzz_axis": "along a", "isotope": "177Hf", "quadrupole_coupling_size_MHz": 183, "highest_NQR_line_MHz": 39.2}, "Hf2": {"Vzz_1e21_V_per_m2": 1.16, "asymmetry": 0.67, "Vzz_axis": "along its bonds to Rh and Ru", "isotope": "177Hf", "quadrupole_coupling_size_MHz": 94.7, "highest_NQR_line_MHz": 19.3}, "Ru1": {"Vzz_1e21_V_per_m2": 2.63, "asymmetry": 0.06, "isotope": "101Ru", "quadrupole_coupling_size_MHz": 29.2, "highest_NQR_line_MHz": 8.76}, "Ru2": {"Vzz_1e21_V_per_m2": 0.44, "asymmetry": 0.5, "isotope": "101Ru", "quadrupole_coupling_size_MHz": 4.9, "highest_NQR_line_MHz": 1.41}, "Ru3": {"Vzz_1e21_V_per_m2": -0.94, "asymmetry": 0.12, "isotope": "101Ru", "quadrupole_coupling_size_MHz": 10.5, "highest_NQR_line_MHz": 3.14}, "Rh": {"Vzz_1e21_V_per_m2": -1.54, "asymmetry": 0.13}}}, "ground_state": {"method": "r²SCAN", "program": "dft", "energy_above_hull_meV_per_atom": 17, "magnetic_order": "none"}, "notes_on_the_results": {"notes": ["At Ru1, Ru2, Ru3 and Rh, a coarser mesh of k-points may change the gradient by up to a quarter, or by 0.04 × 10²¹ V/m² where it is small."]}, "run_times": {"this_property": ["r²SCAN single point with electric field gradients, 2 runs (12 atoms): 23 s (480 k-points) and 24 s (960 k-points) on 16 vCPUs."]}}